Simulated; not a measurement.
{"material": "amorphous La₀.₈Ba₀.₂O₁.₄ on SiGe", "family": "amorphous insulators on silicon, germanium and other cubic channels", "design": {"channel": "SiGe", "host": "La", "guest": "Ba", "share": 0.2, "nitrogen": 0}, "what": "one periodic stack of amorphous La₀.₈Ba₀.₂O₁.₄ and SiGe(001), with two interfaces", "formula": "Ba9La36Ge44O79Si44", "method": "A stack is periodic, with two abrupt interfaces on SiGe(001), and has no native oxide, interlayer, hydrogen or fixed charge. The insulator has just enough extra anions to take the electrons of the faces' cut bonds. The channel is an unstrained, ordered cell of eight atoms, and not a random alloy. The insulator was melted and quenched between the faces by the learned potential PET-MAD, with every mass set to 25 u, under restraints that keep the channel whole, its back bonds free of anions, the anions apart and the film unpolarised. Then r²SCAN relaxed it for up to about eight steps at one k-point, with the channel's inner planes held, and lined up the two sides by the potentials at their atoms. The insulator's edges are medians over 6 cells of the glass alone, which PET-MAD quenched and r²SCAN relaxed. They are from PBE0 with 1/ε∞ of exact exchange, in one snapshot of PET-MAD's zero-point and 300 K vibrations. The channel's edges are HSE06's at r²SCAN's lattice, with the valence edge raised as spin–orbit coupling raises r²SCAN's. The code is our DFT code, but for the channel's lattice and spin–orbit shift and the glass's ε∞, which are VASP's.", "check_against_measurements": {"summary": "This method failed its check, against internal photoemission from one group on 12 channels and photoemission from seven groups on silicon. Between channels, a change in the insulator's conduction edge over the channel's valence edge was 0.68 eV off (root mean square), where 0.5 was allowed and predicting no change gives 0.70. A change of insulator was 0.69 eV off for electrons, against 0.64, and 0.87 for holes, against 0.92. Without silica, both were about twice as far off as predicting no change. Against internal photoemission, the conduction edges of insulators other than silica lay 0.5 eV too low on silicon, on average, and 0.5 eV too high on germanium. Barriers for holes were 0.7 eV too high on average, and Al₂O₃'s and HfO₂'s on silicon 0.9 to 2.3 eV too high. Nine of the alloy channels weren't compared, SiGe among them. The channel's gap, which the barrier for electrons subtracts, is unchecked, as are the density, the permittivity and the bonds.", "properties": {}}, "caveats": ["The potential feels no long-range field, and it sets where the ions near the interface end up, and so the interface's dipole. Melting eight pairs again in r²SCAN moved their mean barriers by up to 0.7 eV, and the standard errors leave that out.", "A stack has a gap if r²SCAN gives it over 0.3 eV at its one k-point. The others are averaged in, and the mean is unsound if they are the majority.", "By our own rule, a cell is partly crystallised if its cations' strongest Bragg peak is over half a perfect crystal's. Glassy ones have 0.15 to 0.4 of it, and some lie between.", "The hybrid's gaps of these glasses can miss those of real films by about 2 eV either way. Silica's is 9.9 eV against a measured 8.9 (Afanas'ev and Stesmans, 2000)."], "this_stack": {"electron_barrier_ev": 1.444, "hole_barrier_ev": 2.425, "r2scan_gap_at_one_k_point_ev": 1.158}, "mean_of_all_stacks": {"electron_barrier_ev": 1.757, "hole_barrier_ev": 2.113, "percent_with_a_gap": 100.0}, "partly_crystallised": false, "strongest_bragg_peak_of_the_cations": 0.337, "mean_atom_of_the_channel_faces": {"bonds_to_insulator_anions": 2.0, "bonds_to_insulator_cations": 0.0, "bonds_along_the_face": 0.0, "share_with_under_four_bonds": 0.0}, "largest_force_left_ev_angstrom": 0.105, "quench_ps": 13.8, "structure_from_learned_potential": {"lattice_angstrom": [[11.106, 0.0, 0.0], [0.0, 11.106, 0.0], [0.0, 0.0, 36.082]], "sites_fractional": [["Si", 0.0249, 0.014, 0.3882], ["Ge", 0.2391, 0.2282, 0.3832], ["Si", 0.9901, 0.4808, 0.3861], ["Ge", 0.2685, 0.7678, 0.3813], ["Si", 0.4885, 0.9838, 0.3838], ["Ge", 0.7643, 0.2778, 0.3842], ["Si", 0.5274, 0.5193, 0.389], ["Ge", 0.726, 0.7418, 0.3845], ["Si", 0.1214, 0.3727, 0.3467], ["Ge", 0.3862, 0.1244, 0.3452], ["Si", 0.1211, 0.8797, 0.3461], ["Ge", 0.3877, 0.6199, 0.3477], ["Si", 0.6243, 0.3873, 0.3462], ["Ge", 0.8823, 0.124, 0.3496], ["Si", 0.6184, 0.8757, 0.3443], ["Ge", 0.8835, 0.6277, 0.3496], ["Si", 0.0019, 0.2478, 0.3084], ["Ge", 0.249, 0.0026, 0.3075], ["Si", 0.003, 0.7508, 0.3089], ["Ge", 0.2489, 0.5007, 0.3094], ["Si", 0.5071, 0.255, 0.3083], ["Ge", 0.75, 0.0035, 0.3092], ["Si", 0.5012, 0.7482, 0.307], ["Ge", 0.7526, 0.5074, 0.3083], ["Si", 0.1223, 0.125, 0.2693], ["Ge", 0.3778, 0.375, 0.2693], ["Si", 0.1223, 0.625, 0.2693], ["Ge", 0.3778, 0.875, 0.2693], ["Si", 0.6223, 0.125, 0.2693], ["Ge", 0.8778, 0.375, 0.2693], ["Si", 0.6223, 0.625, 0.2693], ["Ge", 0.8778, 0.875, 0.2693], ["Si", 0.0027, 0.0, 0.2309], ["Ge", 0.2472, 0.25, 0.2309], ["Si", 0.0027, 0.5, 0.2309], ["Ge", 0.2472, 0.75, 0.2309], ["Si", 0.5027, 0.0, 0.2309], ["Ge", 0.7472, 0.25, 0.2309], ["Si", 0.5027, 0.5, 0.2309], ["Ge", 0.7472, 0.75, 0.2309], ["Si", 0.1223, 0.375, 0.1924], ["Ge", 0.3778, 0.125, 0.1924], ["Si", 0.1223, 0.875, 0.1924], ["Ge", 0.3778, 0.625, 0.1924], ["Si", 0.6223, 0.375, 0.1924], ["Ge", 0.8778, 0.125, 0.1924], ["Si", 0.6223, 0.875, 0.1924], ["Ge", 0.8778, 0.625, 0.1924], ["Si", 0.0027, 0.25, 0.1539], ["Ge", 0.2472, 0.0, 0.1539], ["Si", 0.0027, 0.75, 0.1539], ["Ge", 0.2472, 0.5, 0.1539], ["Si", 0.5027, 0.25, 0.1539], ["Ge", 0.7472, 0.0, 0.1539], ["Si", 0.5027, 0.75, 0.1539], ["Ge", 0.7472, 0.5, 0.1539], ["Si", 0.1223, 0.125, 0.1154], ["Ge", 0.3778, 0.375, 0.1154], ["Si", 0.1223, 0.625, 0.1154], ["Ge", 0.3778, 0.875, 0.1154], ["Si", 0.6223, 0.125, 0.1154], ["Ge", 0.8778, 0.375, 0.1154], ["Si", 0.6223, 0.625, 0.1154], ["Ge", 0.8778, 0.875, 0.1154], ["Si", 0.0052, 0.9978, 0.0759], ["Ge", 0.2505, 0.2458, 0.0741], ["Si", 0.0063, 0.4955, 0.0771], ["Ge", 0.2527, 0.7423, 0.0769], ["Si", 0.5015, 0.0023, 0.0758], ["Ge", 0.7498, 0.2485, 0.0762], ["Si", 0.5059, 0.4978, 0.075], ["Ge", 0.749, 0.748, 0.0755], ["Si", 0.1189, 0.3689, 0.0364], ["Ge", 0.3861, 0.1266, 0.0328], ["Si", 0.1258, 0.8651, 0.0392], ["Ge", 0.3785, 0.6165, 0.0354], ["Si", 0.6294, 0.3748, 0.0359], ["Ge", 0.8838, 0.1259, 0.0373], ["Si", 0.6192, 0.8747, 0.0378], ["Ge", 0.888, 0.6227, 0.0387], ["Si", 0.9866, 0.2609, 0.9957], ["Ge", 0.2636, 0.969, 0.9989], ["Si", 0.0283, 0.725, 0.0001], ["Ge", 0.2311, 0.5022, 0.9961], ["Si", 0.535, 0.2391, 0.9945], ["Ge", 0.734, 0.0183, 0.0001], ["Si", 0.4848, 0.7629, 0.9999], ["Ge", 0.78, 0.4847, 0.9975], ["O", 0.5328, 0.2455, 0.6554], ["La", 0.2558, 0.4596, 0.457], ["O", 0.5907, 0.379, 0.783], ["O", 0.8649, 0.6316, 0.4847], ["O", 0.9617, 0.781, 0.9646], ["La", 0.0108, 0.6998, 0.7012], ["Ba", 0.3543, 0.632, 0.5448], ["O", 0.8944, 0.3684, 0.8815], ["O", 0.3968, 0.0382, 0.888], ["O", 0.0284, 0.1944, 0.958], ["Ba", 0.2963, 0.2683, 0.5477], ["La", 0.6012, 0.7293, 0.8354], ["La", 0.5358, 0.9527, 0.7582], ["O", 0.6946, 0.8933, 0.8025], ["O", 0.9145, 0.1577, 0.4854], ["La", 0.9936, 0.9772, 0.9288], ["La", 0.4667, 0.4917, 0.9169], ["O", 0.5309, 0.0316, 0.4241], ["Ba", 0.0001, 0.5458, 0.9173], ["O", 0.7594, 0.5966, 0.6594], ["La", 0.5534, 0.2692, 0.726], ["O", 0.4021, 0.069, 0.5796], ["O", 0.6944, 0.7863, 0.7218], ["O", 0.2372, 0.7347, 0.4281], ["O", 0.4338, 0.5477, 0.608], ["O", 0.8836, 0.385, 0.3992], ["O", 0.5336, 0.8811, 0.6494], ["O", 0.7207, 0.0797, 0.7344], ["O", 0.2906, 0.2576, 0.4283], ["O", 0.9153, 0.8814, 0.679], ["La", 0.8764, 0.2198, 0.7485], ["O", 0.4697, 0.8187, 0.5117], ["O", 0.4657, 0.4512, 0.4228], ["O", 0.4819, 0.0955, 0.8043], ["O", 0.0098, 0.4935, 0.7079], ["O", 0.491, 0.7119, 0.7705], ["O", 0.7621, 0.5418, 0.9519], ["La", 0.2503, 0.1133, 0.7406], ["O", 0.9006, 0.8056, 0.8935], ["La", 0.0605, 0.731, 0.4674], ["La", 0.2474, 0.9525, 0.5521], ["O", 0.3996, 0.3856, 0.4989], ["O", 0.9288, 0.0592, 0.7956], ["O", 0.4523, 0.0854, 0.7142], ["Ba", 0.284, 0.2058, 0.9303], ["O", 0.6394, 0.1416, 0.9814], ["La", 0.695, 0.7224, 0.4807], ["O", 0.1273, 0.3263, 0.4886], ["O", 0.6234, 0.6238, 0.4039], ["O", 0.1825, 0.6092, 0.4965], ["La", 0.5751, 0.4563, 0.6412], ["La", 0.2781, 0.7403, 0.765], ["O", 0.5419, 0.7124, 0.9616], ["La", 0.6304, 0.5877, 0.7457], ["La", 0.2631, 0.6172, 0.8499], ["La", 0.8861, 0.4167, 0.6596], ["O", 0.7493, 0.8197, 0.4265], ["O", 0.2365, 0.045, 0.6713], ["Ba", 0.9111, 0.3996, 0.4729], ["O", 0.3192, 0.9396, 0.7656], ["Ba", 0.6329, 0.0503, 0.8599], ["O", 0.3353, 0.6518, 0.9074], ["O", 0.4852, 0.3019, 0.9575], ["La", 0.3654, 0.9021, 0.4637], ["La", 0.9894, 0.8327, 0.8384], ["O", 0.7658, 0.5944, 0.7969], ["La", 0.2915, 0.9842, 0.8346], ["La", 0.039, 0.0498, 0.6629], ["La", 0.003, 0.1827, 0.842], ["La", 0.4943, 0.2398, 0.4608], ["La", 0.7244, 0.1641, 0.6423], ["O", 0.1199, 0.6206, 0.9836], ["O", 0.6415, 0.2773, 0.8766], ["O", 0.9766, 0.9663, 0.4273], ["La", 0.4132, 0.845, 0.9143], ["O", 0.1284, 0.1149, 0.3991], ["O", 0.9175, 0.3407, 0.7988], ["O", 0.3536, 0.2901, 0.7504], ["O", 0.2146, 0.1747, 0.8126], ["La", 0.8354, 0.9098, 0.7568], ["O", 0.2581, 0.4391, 0.9525], ["Ba", 0.3545, 0.73, 0.6453], ["O", 0.9862, 0.745, 0.7609], ["O", 0.2094, 0.9906, 0.9532], ["La", 0.4031, 0.291, 0.8152], ["O", 0.6103, 0.5587, 0.8721], ["O", 0.7404, 0.3463, 0.615], ["O", 0.1741, 0.8999, 0.4901], ["O", 0.5031, 0.4797, 0.7026], ["O", 0.7075, 0.2417, 0.4283], ["O", 0.8863, 0.363, 0.9813], ["O", 0.9364, 0.2036, 0.6368], ["O", 0.6304, 0.1412, 0.5002], ["La", 0.1175, 0.1231, 0.4755], ["O", 0.2058, 0.5455, 0.7832], ["La", 0.7253, 0.418, 0.8374], ["O", 0.4051, 0.791, 0.8462], ["La", 0.7873, 0.2584, 0.9216], ["O", 0.356, 0.4212, 0.8661], ["O", 0.7214, 0.0503, 0.5895], ["O", 0.7337, 0.9028, 0.5031], ["O", 0.0526, 0.5281, 0.4238], ["O", 0.7641, 0.3194, 0.6983], ["La", 0.4248, 0.0616, 0.6484], ["Ba", 0.2535, 0.4586, 0.718], ["Ba", 0.8941, 0.1663, 0.5569], ["O", 0.3843, 0.8629, 0.9853], ["O", 0.1144, 0.1099, 0.5459], ["O", 0.8726, 0.1067, 0.8888], ["O", 0.0455, 0.6135, 0.8495], ["O", 0.6134, 0.8372, 0.8929], ["O", 0.2124, 0.6969, 0.7026], ["La", 0.7459, 0.7616, 0.9361], ["O", 0.3806, 0.886, 0.3938], ["O", 0.0914, 0.9923, 0.8682], ["La", 0.7194, 0.8027, 0.661], ["O", 0.7861, 0.968, 0.9565], ["La", 0.5823, 0.0033, 0.5427], ["La", 0.7703, 0.0432, 0.4557], ["La", 0.9898, 0.541, 0.792], ["O", 0.1789, 0.8025, 0.8189], ["O", 0.0424, 0.1438, 0.7182], ["O", 0.2542, 0.7883, 0.5872], ["O", 0.353, 0.089, 0.4937]]}, "structure_after_r2scan": {"lattice_angstrom": [[11.106, 0.0, 0.0], [0.0, 11.106, 0.0], [0.0, 0.0, 36.082]], "sites_fractional": [["Si", 0.0208, 0.0105, 0.3864], ["Ge", 0.2342, 0.2269, 0.3831], ["Si", 0.9849, 0.4814, 0.3866], ["Ge", 0.2687, 0.7662, 0.381], ["Si", 0.4843, 0.9841, 0.3831], ["Ge", 0.7631, 0.2807, 0.3833], ["Si", 0.5237, 0.5169, 0.3877], ["Ge", 0.7189, 0.7403, 0.3863], ["Si", 0.1186, 0.3734, 0.3473], ["Ge", 0.3838, 0.1274, 0.3452], ["Si", 0.1204, 0.8758, 0.3459], ["Ge", 0.3855, 0.6206, 0.347], ["Si", 0.6238, 0.3866, 0.3455], ["Ge", 0.879, 0.1245, 0.3493], ["Si", 0.617, 0.8742, 0.345], ["Ge", 0.8793, 0.6303, 0.3507], ["Si", 0.0008, 0.2477, 0.3082], ["Ge", 0.2485, 0.0012, 0.3076], ["Si", 0.0008, 0.7493, 0.3086], ["Ge", 0.2474, 0.4991, 0.309], ["Si", 0.5063, 0.2548, 0.3078], ["Ge", 0.7485, 0.0014, 0.3089], ["Si", 0.5005, 0.7481, 0.3067], ["Ge", 0.7523, 0.5077, 0.3081], ["Si", 0.1223, 0.125, 0.2693], ["Ge", 0.3778, 0.375, 0.2693], ["Si", 0.1223, 0.625, 0.2693], ["Ge", 0.3778, 0.875, 0.2693], ["Si", 0.6223, 0.125, 0.2693], ["Ge", 0.8778, 0.375, 0.2693], ["Si", 0.6223, 0.625, 0.2693], ["Ge", 0.8778, 0.875, 0.2693], ["Si", 0.0027, 0.0, 0.2309], ["Ge", 0.2472, 0.25, 0.2309], ["Si", 0.0027, 0.5, 0.2309], ["Ge", 0.2472, 0.75, 0.2309], ["Si", 0.5027, 0.0, 0.2309], ["Ge", 0.7472, 0.25, 0.2309], ["Si", 0.5027, 0.5, 0.2309], ["Ge", 0.7472, 0.75, 0.2309], ["Si", 0.1223, 0.375, 0.1924], ["Ge", 0.3778, 0.125, 0.1924], ["Si", 0.1223, 0.875, 0.1924], ["Ge", 0.3778, 0.625, 0.1924], ["Si", 0.6223, 0.375, 0.1924], ["Ge", 0.8778, 0.125, 0.1924], ["Si", 0.6223, 0.875, 0.1924], ["Ge", 0.8778, 0.625, 0.1924], ["Si", 0.0027, 0.25, 0.1539], ["Ge", 0.2472, 0.0, 0.1539], ["Si", 0.0027, 0.75, 0.1539], ["Ge", 0.2472, 0.5, 0.1539], ["Si", 0.5027, 0.25, 0.1539], ["Ge", 0.7472, 0.0, 0.1539], ["Si", 0.5027, 0.75, 0.1539], ["Ge", 0.7472, 0.5, 0.1539], ["Si", 0.1223, 0.125, 0.1154], ["Ge", 0.3778, 0.375, 0.1154], ["Si", 0.1223, 0.625, 0.1154], ["Ge", 0.3778, 0.875, 0.1154], ["Si", 0.6223, 0.125, 0.1154], ["Ge", 0.8778, 0.375, 0.1154], ["Si", 0.6223, 0.625, 0.1154], ["Ge", 0.8778, 0.875, 0.1154], ["Si", 0.0023, 0.9993, 0.0766], ["Ge", 0.2495, 0.2476, 0.0752], ["Si", 0.003, 0.4989, 0.0776], ["Ge", 0.2504, 0.744, 0.0772], ["Si", 0.4981, 0.0041, 0.0765], ["Ge", 0.7493, 0.2485, 0.0771], ["Si", 0.5036, 0.4992, 0.076], ["Ge", 0.7465, 0.7509, 0.0765], ["Si", 0.1178, 0.3713, 0.0384], ["Ge", 0.3816, 0.1292, 0.0336], ["Si", 0.12, 0.8665, 0.0401], ["Ge", 0.3769, 0.6181, 0.0365], ["Si", 0.6266, 0.3749, 0.0381], ["Ge", 0.8796, 0.1244, 0.0378], ["Si", 0.6152, 0.8753, 0.0393], ["Ge", 0.8836, 0.628, 0.0396], ["Si", 0.9837, 0.2649, 0.9988], ["Ge", 0.2575, 0.9719, 0.0012], ["Si", 0.0227, 0.7284, 0.0002], ["Ge", 0.2278, 0.5056, 0.9981], ["Si", 0.5316, 0.2425, 0.9964], ["Ge", 0.7264, 0.0168, 0.0015], ["Si", 0.4801, 0.766, 0.0013], ["Ge", 0.7741, 0.4862, 0.0009], ["O", 0.51, 0.2756, 0.6559], ["La", 0.2538, 0.4663, 0.4554], ["O", 0.5727, 0.4096, 0.7844], ["O", 0.8747, 0.6455, 0.4882], ["O", 0.9594, 0.7766, 0.9634], ["La", 0.9713, 0.727, 0.7038], ["Ba", 0.3537, 0.6429, 0.5443], ["O", 0.8823, 0.3949, 0.8841], ["O", 0.3795, 0.0609, 0.8917], ["O", 0.0322, 0.2016, 0.9618], ["Ba", 0.2718, 0.2861, 0.5465], ["La", 0.5835, 0.7602, 0.8374], ["La", 0.511, 0.9814, 0.7612], ["O", 0.6716, 0.9243, 0.8066], ["O", 0.9126, 0.1609, 0.4783], ["La", 0.9718, 0.9916, 0.9299], ["La", 0.4576, 0.5114, 0.9175], ["O", 0.5274, 0.0298, 0.4238], ["Ba", 0.0055, 0.5677, 0.9173], ["O", 0.7336, 0.6318, 0.6678], ["La", 0.5325, 0.2953, 0.7273], ["O", 0.381, 0.0913, 0.5802], ["O", 0.6604, 0.828, 0.7267], ["O", 0.2441, 0.7263, 0.4277], ["O", 0.4044, 0.5718, 0.6097], ["O", 0.8799, 0.3857, 0.4006], ["O", 0.4968, 0.9041, 0.6527], ["O", 0.6908, 0.1183, 0.742], ["O", 0.281, 0.2527, 0.4291], ["O", 0.8801, 0.916, 0.6831], ["La", 0.8503, 0.2559, 0.7516], ["O", 0.4881, 0.8239, 0.5101], ["O", 0.4591, 0.4474, 0.421], ["O", 0.4572, 0.1244, 0.8082], ["O", 0.9733, 0.5216, 0.7184], ["O", 0.458, 0.737, 0.774], ["O", 0.7471, 0.5324, 0.955], ["La", 0.2281, 0.1419, 0.7401], ["O", 0.8852, 0.8267, 0.8934], ["La", 0.0595, 0.7346, 0.4659], ["La", 0.237, 0.9673, 0.5497], ["O", 0.3921, 0.3861, 0.4978], ["O", 0.9014, 0.0917, 0.7998], ["O", 0.4291, 0.112, 0.7152], ["Ba", 0.2725, 0.2112, 0.9348], ["O", 0.6351, 0.1436, 0.9836], ["La", 0.7039, 0.7447, 0.4877], ["O", 0.1237, 0.3323, 0.4874], ["O", 0.6194, 0.6195, 0.4034], ["O", 0.1839, 0.6131, 0.4961], ["La", 0.5464, 0.4889, 0.645], ["La", 0.2446, 0.7741, 0.7631], ["O", 0.5326, 0.7155, 0.9626], ["La", 0.6028, 0.617, 0.7482], ["La", 0.2537, 0.65, 0.8491], ["La", 0.8584, 0.4504, 0.6647], ["O", 0.7358, 0.8198, 0.4287], ["O", 0.2085, 0.0887, 0.6715], ["Ba", 0.9104, 0.4074, 0.4757], ["O", 0.2939, 0.9719, 0.7676], ["Ba", 0.6128, 0.0817, 0.8638], ["O", 0.3178, 0.6699, 0.909], ["O", 0.4837, 0.3102, 0.9601], ["La", 0.3688, 0.8982, 0.4629], ["La", 0.9719, 0.8579, 0.8385], ["O", 0.7389, 0.626, 0.8001], ["La", 0.2715, 0.0153, 0.8374], ["La", 0.0074, 0.083, 0.6668], ["La", 0.9812, 0.2106, 0.8463], ["La", 0.4897, 0.2436, 0.4595], ["La", 0.7015, 0.207, 0.636], ["O", 0.1172, 0.6231, 0.9869], ["O", 0.6184, 0.3209, 0.8809], ["O", 0.9707, 0.9598, 0.4251], ["La", 0.3971, 0.8644, 0.9166], ["O", 0.1254, 0.1103, 0.3977], ["O", 0.8912, 0.3717, 0.8024], ["O", 0.3269, 0.3188, 0.7514], ["O", 0.1918, 0.211, 0.8213], ["La", 0.8117, 0.9483, 0.7598], ["O", 0.2574, 0.4482, 0.9541], ["Ba", 0.3195, 0.7543, 0.6445], ["O", 0.9655, 0.7787, 0.7634], ["O", 0.2046, 0.9932, 0.9559], ["La", 0.3804, 0.3218, 0.8156], ["O", 0.6223, 0.605, 0.8813], ["O", 0.7151, 0.3962, 0.6178], ["O", 0.1748, 0.9077, 0.4871], ["O", 0.4743, 0.5124, 0.7054], ["O", 0.6965, 0.2423, 0.4258], ["O", 0.8821, 0.3661, 0.9861], ["O", 0.9082, 0.2446, 0.6445], ["O", 0.631, 0.1527, 0.4983], ["La", 0.1151, 0.1306, 0.4712], ["O", 0.1852, 0.5765, 0.783], ["La", 0.708, 0.4514, 0.8394], ["O", 0.387, 0.8239, 0.851], ["La", 0.7667, 0.2975, 0.9248], ["O", 0.3611, 0.4648, 0.8629], ["O", 0.688, 0.0704, 0.5889], ["O", 0.7562, 0.9279, 0.5057], ["O", 0.0475, 0.5308, 0.4241], ["O", 0.7326, 0.354, 0.7013], ["La", 0.4008, 0.0901, 0.6491], ["Ba", 0.23, 0.4891, 0.719], ["Ba", 0.871, 0.0989, 0.5446], ["O", 0.3795, 0.8671, 0.9889], ["O", 0.101, 0.1157, 0.5412], ["O", 0.8513, 0.1356, 0.8956], ["O", 0.0354, 0.6388, 0.8505], ["O", 0.597, 0.8658, 0.8951], ["O", 0.173, 0.725, 0.7011], ["La", 0.7277, 0.7552, 0.9307], ["O", 0.3751, 0.8886, 0.3933], ["O", 0.0694, 0.0159, 0.8713], ["La", 0.6847, 0.8365, 0.6658], ["O", 0.7744, 0.9542, 0.9598], ["La", 0.5523, 0.0274, 0.5406], ["La", 0.7638, 0.0481, 0.4504], ["La", 0.9727, 0.5673, 0.7924], ["O", 0.1625, 0.833, 0.8194], ["O", 0.0137, 0.1621, 0.7233], ["O", 0.2415, 0.8003, 0.5826], ["O", 0.3673, 0.0815, 0.4964]]}, "definitions": "The barrier for holes is the channel's valence edge less the insulator's, and that for electrons is the insulator's conduction edge less the channel's. By our own rule, the glass's valence edge passes over one filled level for every 20 anions, which in oxides usually puts it 0.2 to 0.7 eV under the highest, and with nitrogen can put it further. Its conduction edge passes over up to as many empty levels that are spread over fewer than ten atoms.", "run_times": ["r²SCAN and HSE06 on the channel's crystal in our DFT code (8 atoms): 40 s on 16 vCPUs (AMD EPYC).", "melt, quench and vibrations of the glass with PET-MAD, 6 runs (96 atoms): 1,049 to 1,125 s each on 4 vCPUs (Intel Xeon).", "r²SCAN relaxation of the glass in our DFT code, 6 runs (96 atoms): 147 to 1,349 s each on 16 vCPUs (AMD EPYC, Intel Xeon).", "levels of the glass in our DFT code, once with HSE06 and twice with dielectric-dependent PBE0, 6 runs (96 atoms): 417 to 1,288 s each on 16 vCPUs (AMD EPYC, Intel Xeon).", "melt and quench of the insulator on the channel with PET-MAD, 10 runs (212 atoms): 478 to 1,056 s each on 16 vCPUs (AMD EPYC, Intel Xeon).", "r²SCAN relaxation of the stack in our DFT code, 10 runs (212 atoms): 218 to 585 s each on 16 vCPUs (AMD EPYC, Intel Xeon)."]}